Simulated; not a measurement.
{"formula": "Zr3WMn8", "space_group": "P1", "property": "magnetic ground state among collinear orders", "method": {"name": "r²SCAN", "program": "dft", "known_error": "On metals of V to Ni other than oxides and halides in our tests, it told rightly whether a magnet has a net moment or is an antiferromagnet in 82 of 96, made strong magnets' net moments 14% too large on average, and gave moments to 13 of 22 that have no magnetic order. Its competing phases and elements may have used any of our builds. Put on one zero, their energies agreed within 0.13 meV per atom in nine of ten, but about one magnetic run in fifty ended in another state."}, "notes": ["The moments are spins alone, and a site's is that within a sphere whose radius is about 0.4 of its atom's shortest bond.", "A label such as Zr2 counts that element's sites, in the structure's order.", "The values with spin–orbit coupling rest on a further run, with no atom moved and the spins started along c. All the others leave it out.", "The polarisation is averaged over about 0.1 eV.", "Moments that are too large can reverse the polarisation's sign, as they do in iron.", "In our tests r²SCAN made most magnetic metals' net moments too large, a few by over half. A weak moment can be several times too large, and even a large one may not be real.", "r²SCAN's large moments on Mn made several metals' volumes over 5% too large in our tests."], "caution": "Some of these results are doubtful; see the notes after them.", "values": {"magnetic_order": "ferrimagnetic", "kind_of_order_is_decided_in_this_method": false, "net_moment_μB_per_formula_unit": 0.45, "magnetisation_T": 0.028, "site_moments_μB": {"Zr2": 0.11, "Zr1": 0.05, "Zr3": -0.1, "W": -0.19, "Mn5": 3.26, "Mn4": 3.19, "Mn7": 3.15, "Mn1": -3.04, "Mn6": -3.08, "Mn3": -3.05, "Mn8": 3.25, "Mn2": -3.07}, "spin_polarisation_at_fermi_level_percent": 16, "with_spin_orbit": {"sizes_of_spin_moments_μB": {"W": 0.17, "Mn": {"from": 3.03, "to": 3.25}}, "net_spin_moment_μB_per_formula_unit": 0.51}, "without_it_on_the_same_k_points": {"sizes_of_spin_moments_μB": {"W": 0.19, "Mn": {"from": 3.04, "to": 3.26}}, "net_spin_moment_μB_per_formula_unit": 0.49}, "list_of_orders": [{"order": "spins opposed in 2/3 of the Mn–Mn pairs at 2.47 Å, 2/3 at 2.50 Å and 1/3 at 2.63 Å (no moment on W)", "energy_meV_per_magnetic_atom": -32}, {"order": "spins opposed in 2/3 of the Mn–Mn pairs at 2.47 Å, 2/3 at 2.50 Å and 2/3 at 2.63 Å (0.1 μB on W)", "energy_meV_per_magnetic_atom": -30}, {"order": "spins opposed in all of the Mn–Mn pairs at 2.47 Å, all at 2.50 Å, all at 2.63 Å and all of the Mn–W pairs at 2.82 Å (0.7 μB on W)", "energy_meV_per_magnetic_atom": -27}, {"order": "spins opposed in all of the Mn–Mn pairs at 2.47 Å, all at 2.50 Å, none at 2.63 Å and all of the Mn–W pairs at 2.82 Å (0.8 μB on W)", "energy_meV_per_magnetic_atom": 0}]}, "structure": {"cell": {"a": 5.113, "b": 5.118, "c": 8.282, "alpha": 89.81, "beta": 89.96, "gamma": 60.42}, "sites": [["Zr", "1a", 0, 0, 0], ["Zr", "1a", 0.0021, 0.9975, 0.6227], ["Zr", "1a", 0.6669, 0.6649, 0.1427], ["W", "1a", 0.6601, 0.6636, 0.5024], ["Mn", "1a", 0.0093, 0.5131, 0.8106], ["Mn", "1a", 0.1859, 0.6599, 0.3195], ["Mn", "1a", 0.1883, 0.1537, 0.3212], ["Mn", "1a", 0.3311, 0.3362, 0.5642], ["Mn", "1a", 0.3337, 0.3351, 0.0621], ["Mn", "1a", 0.5156, 0.0087, 0.81], ["Mn", "1a", 0.5275, 0.5249, 0.8074], ["Mn", "1a", 0.703, 0.1468, 0.3189]], "relaxed_in": "r²SCAN", "starting_structure": "a calculated one, made by putting other elements into a structure from the Materials Project or the Crystallography Open Database and relaxing it with the learned potential PET-OMat"}, "ground_state": {"method": "r²SCAN", "program": "dft", "energy_above_hull_meV_per_atom": 79}, "notes_on_the_results": {"notes": ["By their coarse meshes of k-points, the list's energies can be several meV off.", "The crystal's relaxation began in space group P3m1 with 12 atoms in the primitive cell, and didn't keep that symmetry.", "The magnetic order is undecided, since the runs disagree on how the lowest states rank. One of them has a net moment of 9.2 μB per formula unit, and the values are for another. Spins are opposed in all of the Mn1–Mn7 pairs at 2.43 Å and in all of the Mn6–Mn7 pairs at 2.45 Å.", "This is the lowest state found from 50 collinear starts. The list's distances and energies, per Mn, are from rougher runs with fewer k-points, on the structure relaxed from parallel spins. The order that ends lowest has 2/3 of Mn–Mn at 2.47 Å, 2/3 at 2.50 Å, 2/3 at 2.63 Å and 1/3 of Mn–W at 2.82 Å opposed. With the two compared states relaxed and with the full k-points, this state lies 87 meV per Mn below the state that parallel spins led to. Some spins of a parallel start turned over by themselves, so there is no relaxed parallel state to compare with. The list leaves out further states, from −26 up.", "By our own fit to the orders' energies, the couplings compete. So a non-collinear order, which this search leaves out, is likely to be lower.", "This order ends lower than any in the list, after a relaxation that strains the crystal by up to 1.4% and shifts atoms by up to 0.18 Å."]}}